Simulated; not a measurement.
{"material": "amorphous Hf₃₃Ta₃₀Al₂₇La₁₀ oxide", "family": "amorphous high-κ oxides", "design": {"base": "Hf", "second": "La", "second_percent": 10, "third": "Ta", "third_percent": 30, "fourth": "Al", "fourth_percent": 27, "nitrogen": 0}, "nominal_atomic_percent": {"Al": 9.11, "Hf": 11.13, "La": 3.37, "O": 66.27, "Ta": 10.12}, "method": "One cell of this glass, which learned potentials quenched from the melt and DFT then relaxed. One cell's values scatter about the glass's. Springs kept the hot anions from pairing. So fast a quench leaves more disorder than a real glass has, and the composition may really crystallise or unmix. VASP then calculated the cells in r²SCAN+rVV10 at one k-point, without spin. A cell counts as relaxed if no force is over 0.15 eV/Å. A learned potential proposes how the ions follow a strain or a field, and directions in which it slides are pinned. That can leave one cell's modulus a fifth too high. The moduli are Voigt's averages, an upper bound. Neighbours are counted within 1.32 times the cation's usual distance to its three nearest anions, and their means are over the cations. The mean bond length averages each kind of bond's median. The formation energy is from the elements' crystals and molecules, whose runs had their own cutoff and k-meshes, with no correction. The electrons' responses are plain r²SCAN's. The spectrum is of independent electrons on a finer mesh, with the empty bands raised by HSE06's shift. Tauc's line is fitted where α is 30,000 to 200,000 per cm, and no gap is given where it ends well below the cells' lowest transitions. The index is at 633 nm, from ε∞ in a finite field, with that spectrum's dispersion.", "check_against_measurements": {"summary": "Against measurements on dense films and bulk glasses of oxides and oxynitrides, this method's mean error, and its root-mean-square error in a change, were: density 1% low and 5% (45 cases); Young's modulus 18% low and 21% (29 cases); index 1% high and 3% (34 cases); dielectric constant κ 3% low and 37% (76 cases); Tauc gap 13% low and 23% (31 cases, and 1 with no value). Over amorphous materials of all sorts, they were 1% high and 2% for 50 bond lengths, and 1% high and 13% for 53 coordination numbers. No formation energy or thermal conductivity was compared.", "properties": {"density": {"bar": "met", "least_change_taken_as_resolved": "12%"}, "Young's modulus": {"bar": "missed, with an error in a change of 21% (23% among films), against a bar of 11% and 64% for predicting no change", "least_change_taken_as_resolved": "26%"}, "refractive index": {"bar": "missed, with an error in a change of 4.1% among films, against a bar of 3.5% and 19% for predicting no change", "least_change_taken_as_resolved": "7%"}, "dielectric constant κ": {"bar": "missed, with an error in a change of 37% (45% among films), against a bar of 15% and 90% for predicting no change", "least_change_taken_as_resolved": "57%"}, "Tauc gap": {"bar": "missed, with an error in a change of 23%, against a bar of 9% and 39% for predicting no change", "least_change_taken_as_resolved": "26%"}, "mean bond length": {"bar": "missed, with an error in a change of 2.7% among films, against a bar of 2% and 22% for predicting no change", "least_change_taken_as_resolved": "4%"}, "mean coordination number": {"bar": "missed, with an error in a change of 13% (15% among films), against a bar of 10% and 69% for predicting no change", "least_change_taken_as_resolved": "17%"}}}, "atoms_in_the_cell": {"Al": 9, "Hf": 11, "La": 3, "O": 65, "Ta": 10}, "density_g_per_cm3": 7.275, "youngs_modulus_gpa": 106.71, "mean_coordination": 5.697, "mean_bond_length_angstrom": 2.043, "formation_energy_ev_per_atom": -3.391, "static_dielectric_constant": 16.311, "refractive_index": 1.996, "tauc_gap_ev": 4.989, "bulk_modulus_gpa": 101.582, "shear_modulus_gpa": 40.27, "electronic_dielectric_constant": 3.865, "hse06_gap_between_levels_at_gamma_ev": 4.926, "failures": [], "structure_from_the_learned_potential": {"cubic_cell_side_angstrom": 10.781, "positions_angstrom": {"Al": [[1.024, 6.092, 3.219], [0.318, 3.083, 3.319], [1.602, 3.05, 8.624], [7.031, 9.02, 0.824], [6.543, 6.45, 3.112], [6.31, 0.194, 2.618], [9.1, 7.867, 8.744], [7.835, 5.315, 7.394], [5.709, 0.606, 8.098]], "Hf": [[8.88, 10.603, 5.111], [8.288, 3.954, 4.094], [2.55, 10.512, 7.32], [4.288, 9.502, 10.228], [5.799, 1.391, 5.33], [1.33, 8.71, 4.676], [9.092, 7.245, 5.173], [2.899, 0.8, 4.187], [3.92, 8.374, 2.648], [6.949, 6.568, 10.339], [0.401, 2.184, 6.227]], "La": [[9.921, 3.499, 0.104], [3.995, 4.264, 2.993], [1.738, 7.013, 10.418]], "O": [[0.931, 4.033, 7.033], [4.139, 6.246, 9.133], [9.035, 9.597, 8.5], [7.639, 6.759, 8.468], [9.563, 0.794, 10.573], [1.838, 2.385, 10.286], [0.861, 4.644, 9.532], [4.784, 8.981, 4.389], [1.537, 4.452, 3.212], [2.995, 5.008, 0.709], [6.195, 4.696, 7.531], [0.307, 1.903, 1.832], [3.304, 8.302, 0.732], [0.926, 10.365, 8.638], [5.981, 8.401, 10.247], [4.774, 2.805, 10.489], [7.115, 7.385, 1.671], [9.54, 3.773, 2.522], [7.892, 10.381, 1.537], [5.237, 8.058, 7.009], [5.505, 9.63, 1.71], [1.367, 10.658, 5.584], [8.439, 8.136, 10.628], [2.433, 9.85, 3.31], [2.085, 1.737, 7.418], [6.562, 4.702, 3.305], [8.289, 5.341, 5.679], [9.635, 0.515, 3.392], [8.835, 6.431, 3.21], [9.671, 0.788, 6.7], [9.81, 7.041, 7.11], [5.524, 2.184, 7.353], [4.186, 10.724, 8.523], [6.988, 10.491, 4.251], [6.612, 1.782, 1.81], [7.494, 2.3, 4.876], [6.426, 10.656, 6.673], [8.598, 5.627, 0.356], [3.603, 0.292, 0.406], [0.285, 6.777, 4.674], [9.201, 4.592, 8.203], [1.485, 2.186, 4.491], [0.29, 6.349, 1.586], [3.906, 0.459, 5.885], [3.899, 5.644, 6.353], [5.736, 5.156, 0.24], [3.391, 3.798, 8.44], [4.917, 0.974, 3.57], [3.05, 8.589, 8.856], [10.091, 3.222, 4.9], [6.431, 0.462, 9.707], [10.454, 6.968, 9.475], [7.752, 3.086, 10.182], [10.634, 2.236, 8.528], [9.95, 8.839, 1.87], [8.125, 8.888, 6.021], [6.909, 7.382, 4.59], [10.129, 9.075, 4.689], [2.933, 2.064, 2.379], [2.271, 7.344, 3.323], [4.568, 3.209, 5.179], [0.933, 10.437, 0.915], [4.786, 6.581, 2.826], [2.568, 8.507, 6.275], [1.765, 6.513, 7.845]], "Ta": [[10.067, 0.36, 8.739], [9.906, 10.762, 1.604], [6.167, 8.872, 5.605], [4.16, 4.622, 10.166], [0.065, 5.51, 7.964], [6.443, 2.019, 0.003], [4.623, 3.944, 6.941], [2.067, 1.233, 0.919], [3.481, 7.206, 7.441], [9.295, 7.055, 1.468]]}}, "structure_relaxed_by_dft": {"cubic_cell_side_angstrom": 10.77, "positions_angstrom": {"Al": [[1.019, 6.085, 3.218], [0.318, 3.085, 3.327], [1.61, 3.057, 8.613], [7.026, 9.011, 0.803], [6.566, 6.441, 3.108], [6.301, 0.191, 2.613], [9.086, 7.857, 8.736], [7.821, 5.29, 7.399], [5.711, 0.596, 8.092]], "Hf": [[8.856, 10.596, 5.115], [8.283, 3.944, 4.098], [2.547, 10.499, 7.304], [4.294, 9.498, 10.212], [5.784, 1.386, 5.321], [1.32, 8.708, 4.658], [9.076, 7.244, 5.168], [2.894, 0.803, 4.176], [3.913, 8.365, 2.64], [6.927, 6.552, 10.319], [0.401, 2.191, 6.228]], "La": [[9.913, 3.519, 0.094], [4.004, 4.285, 3.014], [1.747, 6.99, 10.405]], "O": [[0.944, 4.034, 7.024], [4.102, 6.231, 9.134], [9.026, 9.585, 8.504], [7.631, 6.748, 8.45], [9.55, 0.821, 10.568], [1.854, 2.4, 10.278], [0.878, 4.643, 9.513], [4.778, 8.977, 4.376], [1.536, 4.447, 3.219], [2.989, 5.008, 0.737], [6.182, 4.681, 7.574], [0.313, 1.913, 1.837], [3.3, 8.299, 0.722], [0.926, 10.369, 8.627], [5.972, 8.379, 10.224], [4.783, 2.79, 10.476], [7.114, 7.382, 1.658], [9.531, 3.773, 2.522], [7.884, 10.375, 1.528], [5.225, 8.051, 7.008], [5.498, 9.62, 1.689], [1.361, 10.646, 5.569], [8.427, 8.121, 10.608], [2.436, 9.842, 3.295], [2.1, 1.74, 7.398], [6.551, 4.69, 3.312], [8.273, 5.329, 5.683], [9.62, 0.53, 3.399], [8.786, 6.415, 3.209], [9.661, 0.791, 6.704], [9.797, 7.042, 7.105], [5.523, 2.171, 7.348], [4.186, 10.7, 8.5], [6.981, 10.465, 4.237], [6.605, 1.787, 1.832], [7.503, 2.281, 4.878], [6.429, 10.645, 6.661], [8.589, 5.616, 0.339], [3.603, 0.302, 0.396], [0.27, 6.774, 4.662], [9.192, 4.57, 8.197], [1.473, 2.179, 4.488], [0.282, 6.333, 1.592], [3.904, 0.459, 5.874], [3.903, 5.628, 6.349], [5.73, 5.141, 0.251], [3.384, 3.785, 8.44], [4.911, 0.961, 3.558], [3.047, 8.577, 8.84], [10.082, 3.234, 4.905], [6.418, 0.425, 9.704], [10.435, 6.949, 9.472], [7.736, 3.072, 10.164], [10.645, 2.238, 8.513], [9.938, 8.833, 1.86], [8.121, 8.882, 6.027], [6.899, 7.368, 4.597], [10.106, 9.072, 4.678], [2.942, 2.069, 2.387], [2.268, 7.333, 3.317], [4.561, 3.193, 5.175], [0.931, 10.436, 0.918], [4.801, 6.585, 2.82], [2.567, 8.493, 6.249], [1.748, 6.517, 7.806]], "Ta": [[10.047, 0.372, 8.719], [9.895, 10.767, 1.606], [6.161, 8.862, 5.597], [4.148, 4.606, 10.169], [0.064, 5.513, 7.941], [6.443, 1.991, 0.014], [4.617, 3.926, 6.944], [2.071, 1.244, 0.923], [3.478, 7.204, 7.433], [9.277, 7.048, 1.455]]}}, "run_times": ["melt and quench on the learned potential PET-MAD-S 1.6 (with VASP's single points, to correct its pressure), 6 runs (98 to 103 atoms): 5,020 to 6,305 s each on 4 vCPUs (AMD EPYC).", "r²SCAN+rVV10 relaxation in VASP, 6 runs (98 to 103 atoms): 268 to 1,763 s each on 16 vCPUs (AMD EPYC, Intel Xeon).", "r²SCAN response to a field in VASP, 4 runs (98 atoms): 2,734 to 3,193 s each on 16 vCPUs (AMD EPYC).", "r²SCAN response to a field in VASP (again, by damped steps, as the Born charges had missed their sum rule) (98 atoms): 1,782 s on 16 vCPUs (Intel Xeon).", "r²SCAN+rVV10 force constants in VASP, 4 runs (98 atoms): 618 to 2,576 s each on 16 vCPUs (AMD EPYC).", "r²SCAN+rVV10 elastic constants in VASP, 6 runs (98 to 103 atoms): 982 to 2,451 s each on 16 vCPUs (AMD EPYC, Intel Xeon).", "HSE06 levels in VASP, 4 runs (98 atoms): 178 to 370 s each on 16 vCPUs (AMD EPYC, Intel Xeon).", "r²SCAN optical spectrum in VASP, 4 runs (98 atoms): 680 to 1,467 s each on 16 vCPUs (AMD EPYC, Intel Xeon)."]}